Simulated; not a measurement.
{"formula": "SrTiO3", "space_group": "I4/mcm", "property": "Seebeck coefficient against doping and temperature", "of": {"carriers": "electrons"}, "method": {"name": "Boltzmann equation at a constant relaxation time, on HSE06's bands with spin–orbit coupling, as our own script fitted them to its levels and r²SCAN's", "program": "The DFT code and BoltzTraP2 26.3.1"}, "notes": ["BoltzTraP2 interpolated the bands from 220 k-points that symmetry leaves distinct, and misses further points near the edges by about 1 meV.", "Each mass is that of one parabolic band with as many electrons and the same conductivity or Seebeck coefficient.", "The values without an axis are for grains of all orientations side by side.", "While one sign of carrier conducts, the coefficient depends on how the relaxation time changes with energy, and not on its length. The second set of values has scattering in proportion to the density of states, which in doped crystals missed measurements by more, nearly always falling short, and sometimes had the wrong sign.", "Doping only moves the Fermi level in the static crystal's bands, which is crude at 10²¹ per cm³. Phonon drag and polarons are left out, and whether the crystal can be so doped or so heated isn't calculated.", "The remaining notes are on the crystal's structure and ground state.", "The gap in r²SCAN is typically 20 to 30% too narrow, by our tests."], "caution": "Some of these results are doubtful; see the notes after them.", "values": {"net_doping_per_cm3": [1e+18, 1e+19, 1e+20, 1e+21], "seebeck_coefficient_microvolt_per_K": {"300 K": [-598, -401, -214, -76], "600 K": [-698, -500, -305, -131], "900 K": [-751, -553, -356, -169]}, "seebeck_coefficient_with_scattering_by_density_of_states_microvolt_per_K": {"300 K": [-520, -326, -154, -42], "600 K": [-632, -434, -244, -94], "900 K": [-696, -498, -303, -134]}, "seebeck_coefficient_by_axis_microvolt_per_K": {"a": {"300 K": [-603, -405, -217, -77], "600 K": [-700, -502, -307, -132], "900 K": [-752, -554, -357, -170]}, "c": {"300 K": [-590, -393, -208, -75], "600 K": [-694, -496, -302, -130], "900 K": [-748, -550, -353, -167]}}, "conductivity_over_relaxation_time_1e18_per_ohm_m_s": {"300 K": [0.04, 0.4, 4.1, 40], "600 K": [0.04, 0.4, 4.0, 39], "900 K": [0.039, 0.39, 3.9, 37]}, "conductivity_over_relaxation_time_by_axis_1e18_per_ohm_m_s": {"a": {"300 K": [0.038, 0.38, 3.9, 39], "600 K": [0.039, 0.39, 3.9, 38], "900 K": [0.038, 0.38, 3.8, 37]}, "c": {"300 K": [0.045, 0.45, 4.4, 42], "600 K": [0.043, 0.43, 4.2, 40], "900 K": [0.041, 0.41, 4.0, 39]}}, "fermi_level_above_the_conduction_band_bottom_eV": {"300 K": [-0.1, -0.04, 0.03, 0.16], "600 K": [-0.27, -0.15, -0.03, 0.14], "900 K": [-0.47, -0.29, -0.11, 0.11]}, "conductivity_mass_in_electron_masses": {"300 K": [0.7, 0.7, 0.69, 0.71], "600 K": [0.71, 0.71, 0.71, 0.73], "900 K": [0.73, 0.73, 0.73, 0.75]}, "seebeck_mass_in_electron_masses": {"300 K": [2.2, 2.3, 2.3, 2.6], "600 K": [2.4, 2.4, 2.5, 2.5], "900 K": [2.4, 2.5, 2.5, 2.4]}, "highest_power_factor_over_relaxation_time_1e10_W_per_m_K2_s": {"300 K": 24, "600 K": 67, "900 K": 110}, "doping_at_that_power_factor_per_cm3": {"300 K": 5e+20, "600 K": 9e+20, "900 K": 1e+21}, "seebeck_coefficient_at_that_power_factor_microvolt_per_K": {"300 K": -106, "600 K": -136, "900 K": -169}, "gap_of_these_bands_eV": 3.37}, "structure": {"cell": {"a": 5.518, "c": 7.827}, "sites": [["Sr", "4b", 0, 0.5, 0.25], ["Ti", "4c", 0, 0, 0], ["O", "4a", 0, 0, 0.25], ["O", "8h", 0.2333, 0.7333, 0]], "relaxed_in": "r²SCAN", "starting_structure": "a calculated one from the Open Quantum Materials Database"}, "ground_state": {"method": "r²SCAN", "program": "dft", "energy_above_hull_meV_per_atom": 0, "magnetic_order": "none"}, "notes_on_the_results": {"notes": ["The bands are r²SCAN's, corrected by a fit to HSE06's own levels at 42 k-points. Near the edges the fit misses a point that is left out of it by about 1 meV, on average.", "The bands have a gap of 3.37 eV, against a gap of 2.29 eV in r²SCAN with spin–orbit coupling.", "Within 0.3 eV of their bottom, the conduction bands have minima at Γ (one valley, shared by 2 bands) and at Γ (one valley, 0.03 eV higher).", "The highest power factor is sought among the dopings of 10¹⁷ to 10²¹ per cm³ that give the coefficient the carriers' own sign, and leave the Fermi level within 0.5 eV of the gap. At 900 K it is still rising at one of those limits.", "The remaining notes are on the crystal's structure and ground state.", "The crystal's relaxation began in space group Cmcm with 20 atoms in the primitive cell, and ended within 0.03 Å of the higher symmetry of space group I4/mcm."], "on_the_method": {"known_error": "In our only tests with gaps over 1 eV in r²SCAN, on three oxides and TiCoSb, whose gaps reach 2.2 eV, it fell short of all 14 measured coefficients, typically by a third."}}, "run_times": {"this_property": ["r²SCAN+SOC single point with band energies, 3 runs (10 atoms, 75 k-points): from 14 s (bands at 40 k-points) to 30 s (bands at 115 k-points) on 16 vCPUs (AMD EPYC), summing to 60 s.", "r²SCAN+SOC single point with band energies (10 atoms, 75 k-points, bands at 12 k-points): 22 s on 4 vCPUs (AMD EPYC).", "Gaussian-process model of a hybrid's correction to the bands, 3 runs: 2 s each on 4 vCPUs (Intel Xeon), summing to 6 s.", "HSE06+SOC single point with band energies, 2 runs (10 atoms, 75 k-points, light settings): 2.0 min (bands at 18 k-points) and 2.1 min (bands at 12 k-points) on 16 vCPUs (AMD EPYC).", "BoltzTraP2, band interpolation and Boltzmann transport (10 atoms, 10 bands, 220 irreducible k-points): 9 s on 4 vCPUs (Intel Xeon).", "BoltzTraP2, band interpolation and search for valleys (10 atoms, 10 bands, 220 irreducible k-points): 4 s on 4 vCPUs (Intel Xeon).", "Together these used 85 vCPU-minutes."]}}